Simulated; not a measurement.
{"formula": "Na2NpVO6", "space_group": "C2/m", "property": "band gap", "method": {"name": "HSE06, without phonons or spin–orbit coupling", "program": "dft", "known_error": "We have no test on such magnets, and in our tests on four magnetic dioxides of actinides HSE06 missed the measured gap by 0.3 eV on average."}, "notes": ["Whether the gap is direct is judged in the zone of the magnetic cell, which is twice as large as the crystal's primitive cell and folds its bands.", "Excitations within a partly filled d shell can absorb light far below this gap.", "Spin–orbit coupling, which is left out, splits a partly filled f shell, and may change this gap markedly.", "The remaining notes are on the crystal's structure and ground state.", "A partly filled 5f shell has several states in r²SCAN, and a calculation can end in one that is up to 0.1 eV per atom above the lowest, with another gap and another ranking of the magnetic orders.", "The ground state's moments on neptunium are the spins alone, without the orbital moments that spin–orbit coupling brings. The real moments on neptunium, and their order, may be quite different, or they may vanish.", "r²SCAN puts the filled 5f levels of neptunium too high and the empty ones too low, so the real gap may be much wider than r²SCAN's, as it was by 1.5 to 2 eV in our tests of three dioxides.", "r²SCAN can choose the wrong magnetic order, or give one to a crystal that really has none."], "caution": "The crystal's structure or ground state is in some doubt; see the notes after the results.", "values": {"band_gap_eV": 2.62, "gap_type": "indirect", "least_direct_gap_eV": 2.73, "band_gap_with_spin_orbit_eV": null}, "structure": {"cell": {"a": 9.469, "b": 5.6, "c": 5.52, "beta": 124.77}, "sites": [["Na", "4i", 0.2524, 0, 0.7656], ["Np", "2a", 0, 0, 0], ["V", "2d", 0, 0.5, 0.5], ["O", "4i", 0.2731, 0, 0.3585], ["O", "8j", 0.046, 0.2513, 0.7948]], "relaxed_in": "r²SCAN", "starting_structure": "a calculated one from the Alexandria database"}, "ground_state": {"method": "r²SCAN", "program": "dft", "energy_above_hull_meV_per_atom": 114, "band_gap_eV": 0.68, "band_gap_with_spin_orbit_eV": 0.61, "magnetic_order": "antiferromagnetic", "kind_of_order_is_decided_in_this_method": false}, "notes_on_the_results": {"notes": ["HSE06 with spin–orbit coupling isn't set up here for magnets. The change that the coupling makes in r²SCAN would leave a gap of 2.55 eV, but what it does to this partly filled shell there needn't hold in HSE06.", "The remaining notes are on the crystal's structure and ground state.", "The magnetic order is undecided, since the lowest states are too close to rank with confidence.", "The gap depends on the order: in r²SCAN and on the same k-points, another state, with a net moment of 2.0 μB per formula unit, has a gap that is 0.55 eV narrower."]}, "run_times": {"this_property": ["HSE06 single point with band energies, 2 runs (20 atoms, 32 k-points, bands at 2 k-points, spin-polarised): 3.5 to 5.8 min each on 16 vCPUs.", "PBEsol+U single point, 2 runs (20 atoms, 12 k-points, spin-polarised): 21 to 38 s each on 4 vCPUs (Intel Xeon).", "PBEsol+U search for the lowest filling of the orbitals (20 atoms, 12 k-points, spin-polarised, light settings): 2.7 min on 4 vCPUs (Intel Xeon).", "Together these used 2.7 vCPU-hours."]}}